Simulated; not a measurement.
{"material": "amorphous SiO₂/largely crystalline HfO₂ with an oxide layer of 75% Sr and 25% Mg", "family": "dipole layers between amorphous silica and largely crystalline hafnia", "design": {"dopant": "Mg", "codopant": "Sr", "share": 75}, "added_cations_1e14_per_cm2": {"Mg": 1.81, "Sr": 5.44}, "method": "Learned potentials made this structure. NEP89 quenched the two films, and PET-MAD relaxed them, and then, with every mass set to 25 u, melted the middle of the stack at 5000 K, held it at 3200 K for 4.5 ps, cooled it to 1400 K in 9 ps and then to 100 K, and relaxed it. r²SCAN at 500 eV (PAW, Γ point, dipole correction) then relaxed it for up to 12 steps, towards 0.12 eV/Å. Atoms tagged 0 stayed where the potentials put them, and those tagged 2 moved as one body. The undoped stacks' and crystalline oxides' values were calculated beforehand in the DFT code, with the same PAW files. A threshold shift is the vacuum step of a blank, which is the same stack with a layer of HfO₂, less this stack's.", "check_against_measurements": "This method missed its check: for six elements, differences between mean shifts were 0.32 V off, where 0.25 was allowed and predicting no change gives 0.44. That supports a large change's direction, and not its size. The other quantities are unchecked. Measured with Sr alone, in other stacks: the most negative of five caps of unknown dose (Kirsch et al., Applied Physics Letters, 2008), whose shifts were 0.25 to 0.6 V in size (Sivasubramani et al., VLSI Symposium 2007).", "limits": "There is no silicon channel, gate metal or fixed charge, and the layer was put at the interface by hand. The potentials have no explicit long-range electrostatics. PET-MAD's energies favour large dipoles more than r²SCAN's do, so it probably exaggerates differences between layers. The slab's free faces can set its gap. The melt's height is fixed by an assumed volume for each oxide, which the added thickness mostly repeats.", "note": "This is one small glass. Its step scatters from glass to glass by 0.6 to 1.2 V, depending on the layer, so only the mean of many is a prediction. A state's shares are as the DFT code divides it among the atoms, and another division would give other shares.", "zero_of_the_shifts": "The blank only adds HfO₂ to HfO₂, which should shift nothing, yet its vacuum step lies 0.26 ± 0.05 V from that of the stack with no layer, for an unknown cause. So the zero of these shifts is unsure by about that much, and those from the blank were mostly more negative than the measured ones.", "threshold_shift_of_all_cells_V": {"mean": -1.016, "standard_error": 0.078, "cells": 127, "mean_from_the_stack_with_no_layer": -0.744}, "r2SCAN": {"vacuum_step_hafnia_less_silica_eV": 0.793, "slab_gap_eV": 3.62, "highest_filled_state_shares": {"Si": 0.0, "O": 0.95, "Hf": 0.05, "Sr": 0.0, "Mg": 0.0}, "lowest_empty_state_shares": {"Si": 0.28, "O": 0.7, "Hf": 0.0, "Sr": 0.02, "Mg": 0.01}, "threshold_shift_V": -2.706, "largest_force_left_eV_per_angstrom": 0.087, "dopants": {"Mg": {"effective_coordination_number": 3.91, "oxygen_bond_angstrom": 2.001, "share_of_its_oxygens_on_Si": 0.75, "share_of_its_oxygens_on_Hf": 0.25}, "Sr": {"effective_coordination_number": 5.58, "oxygen_bond_angstrom": 2.548, "share_of_its_oxygens_on_Si": 0.72, "share_of_its_oxygens_on_Hf": 0.38}}, "Si_O_Si_bridges": 41, "oxygens_on_one_Si": 14, "O_O_bonds": 0}, "structure_from_the_learned_potentials": {"cell_angstrom": [10.5, 10.5, 29.0], "elements": "Si Si O O O O Si Si O Si Si Si O O Si O O O O O Si Si Si O Si Si O O Si Si O Si O O O O O Si Si O O O O O O O O O O O Si O Si O O O Si O O O Si O O O O O O O O Si Si O O O O O O O O Hf Hf O Hf Hf O O Hf O O Hf Hf O O O Hf O O O O O O O Hf O O Hf Hf Hf Hf O O Hf Hf O O O Hf Hf O O O O O O Hf O O Hf Hf O O O O Hf O O Hf O O O Hf O Hf O O Sr Mg Mg Sr Sr O Sr O O Sr O O Sr O O", "tags": "0101000101110111110101010110000011101111000110111011010110100001100110101222221122222221122112121212111111122221122122211121221212122111112211111111111111111111", "positions_angstrom": [[0.085, 1.847, 6.468], [1.01, 8.019, 9.493], [5.733, 1.923, 9.13], [1.626, 2.673, 11.433], [9.48, 2.924, 5.837], [9.494, 8.159, 6.408], [8.336, 3.964, 6.463], [1.053, 8.721, 12.658], [6.788, 7.422, 6.178], [3.255, 2.293, 11.333], [6.854, 1.351, 10.226], [5.232, 7.905, 16.149], [6.843, 3.628, 5.889], [3.165, 6.513, 11.482], [4.427, 7.499, 11.483], [4.04, 2.362, 12.697], [5.654, 6.515, 11.745], [9.929, 8.63, 12.897], [8.656, 5.58, 6.359], [7.434, 8.254, 12.698], [0.212, 9.227, 6.759], [0.418, 3.773, 11.52], [4.4, 2.756, 8.735], [10.447, 2.371, 15.227], [8.275, 7.118, 6.84], [8.794, 7.356, 9.916], [1.237, 8.775, 10.94], [4.267, 8.167, 5.396], [3.259, 9.254, 6.147], [3.869, 7.798, 8.515], [1.657, 8.867, 6.035], [5.261, 3.991, 6.15], [8.61, 0.306, 12.488], [8.141, 6.383, 11.014], [1.544, 7.321, 13.279], [4.216, 2.88, 5.525], [4.327, 8.877, 12.265], [7.497, 1.424, 13.118], [7.152, 6.645, 12.327], [3.723, 3.297, 10.088], [1.594, 2.156, 5.919], [10.28, 0.24, 6.272], [2.362, 7.375, 8.943], [4.634, 8.089, 9.899], [1.626, 10.05, 13.296], [8.092, 7.309, 8.46], [8.398, 1.562, 9.584], [3.163, 0.797, 10.675], [6.9, 2.086, 11.718], [3.715, 9.208, 7.717], [9.528, 3.37, 14.323], [8.858, 8.884, 10.543], [5.203, 6.975, 6.076], [7.286, 5.75, 13.6], [8.313, 3.641, 8.044], [6.586, 0.593, 14.15], [8.597, 9.217, 12.141], [0.012, 2.103, 8.069], [10.344, 6.931, 9.615], [4.516, 6.73, 7.515], [3.172, 1.799, 6.196], [5.078, 5.465, 5.45], [3.427, 1.845, 7.807], [0.976, 5.259, 11.7], [10.076, 3.537, 10.125], [3.462, 0.288, 5.639], [4.916, 3.97, 7.762], [8.058, 2.637, 14.068], [6.469, 10.343, 10.463], [9.313, 2.744, 8.938], [2.15, 5.946, 12.624], [0.502, 9.185, 8.377], [0.031, 0.747, 17.911], [4.327, 4.229, 21.791], [1.85, 2.474, 23.549], [4.659, 5.978, 23.602], [9.909, 2.471, 23.603], [1.85, 5.976, 23.549], [5.67, 6.018, 19.595], [9.454, 5.899, 18.437], [3.216, 9.475, 22.076], [7.099, 9.477, 23.547], [5.804, 7.724, 23.177], [0.552, 4.221, 23.178], [4.326, 0.726, 21.792], [1.799, 7.726, 21.59], [0.552, 7.722, 23.177], [2.912, 9.528, 19.937], [7.986, 0.729, 17.785], [0.555, 0.722, 23.178], [8.467, 9.474, 22.075], [0.147, 4.201, 17.905], [2.96, 5.928, 19.934], [9.579, 0.723, 21.791], [4.155, 2.476, 17.895], [7.049, 7.722, 21.59], [2.712, 0.621, 17.833], [1.85, 9.474, 23.549], [0.423, 9.426, 19.578], [7.101, 5.977, 23.55], [8.197, 2.407, 19.907], [5.623, 9.49, 19.671], [6.704, 4.193, 19.429], [5.45, 7.86, 17.83], [5.296, 0.714, 17.806], [1.537, 7.686, 19.461], [1.59, 4.201, 19.482], [3.215, 5.978, 22.076], [5.802, 0.725, 23.178], [4.658, 9.475, 23.602], [7.097, 2.474, 23.547], [4.081, 9.557, 18.218], [9.418, 9.358, 18.123], [9.91, 5.972, 23.6], [1.799, 4.225, 21.592], [6.606, 8.406, 15.508], [8.466, 2.472, 22.077], [8.466, 5.973, 22.075], [4.656, 2.478, 23.604], [8.179, 9.449, 19.84], [2.915, 2.486, 19.772], [2.928, 7.702, 18.043], [9.577, 4.221, 21.792], [5.666, 2.457, 19.603], [3.216, 2.477, 22.075], [7.049, 0.724, 21.591], [0.367, 2.474, 19.73], [5.801, 4.226, 23.179], [9.418, 2.472, 18.306], [7.046, 4.226, 21.593], [5.34, 4.215, 17.849], [1.799, 0.727, 21.591], [9.577, 7.724, 21.788], [6.804, 7.761, 19.472], [4.665, 6.379, 16.012], [0.411, 5.928, 19.819], [6.712, 0.732, 19.399], [2.813, 4.408, 17.869], [4.328, 7.727, 21.789], [9.909, 9.472, 23.602], [1.497, 0.716, 19.452], [8.16, 4.218, 18.018], [4.196, 5.961, 18.158], [8.182, 5.978, 19.99], [2.76, 5.014, 13.737], [5.018, 4.232, 14.362], [7.405, 10.241, 15.837], [4.62, 10.026, 10.671], [4.171, 0.188, 14.059], [1.625, 4.164, 15.755], [4.158, 9.152, 16.072], [0.707, 0.638, 10.467], [8.141, 7.549, 17.946], [0.112, 7.56, 17.87], [8.683, 7.138, 15.086], [10.024, 3.313, 12.74], [3.803, 2.635, 15.959], [0.813, 0.23, 15.624], [9.262, 9.488, 16.082], [9.704, 4.834, 14.951]]}, "structure_after_r2SCAN": {"cell_angstrom": [10.5, 10.5, 29.0], "elements": "Si Si O O O O Si Si O Si Si Si O O Si O O O O O Si Si Si O Si Si O O Si Si O Si O O O O O Si Si O O O O O O O O O O O Si O Si O O O Si O O O Si O O O O O O O O Si Si O O O O O O O O Hf Hf O Hf Hf O O Hf O O Hf Hf O O O Hf O O O O O O O Hf O O Hf Hf Hf Hf O O Hf Hf O O O Hf Hf O O O O O O Hf O O Hf Hf O O O O Hf O O Hf O O O Hf O Hf O O Sr Mg Mg Sr Sr O Sr O O Sr O O Sr O O", "tags": "0101000101110111110101010110000011101111000110111011010110100001100110101222221122222221122112121212111111122221122122211121221212122111112211111111111111111111", "positions_angstrom": [[0.085, 1.847, 6.468], [0.99, 7.984, 9.438], [5.733, 1.923, 9.13], [1.621, 2.647, 11.447], [9.48, 2.924, 5.837], [9.494, 8.159, 6.408], [8.336, 3.964, 6.463], [1.055, 8.613, 12.564], [6.788, 7.422, 6.178], [3.235, 2.238, 11.266], [6.862, 1.253, 10.114], [5.039, 7.508, 15.699], [6.843, 3.628, 5.889], [3.121, 6.426, 11.383], [4.378, 7.432, 11.429], [4.099, 2.237, 12.577], [5.617, 6.448, 11.607], [9.94, 8.501, 12.835], [8.656, 5.58, 6.359], [7.445, 8.082, 12.597], [0.212, 9.227, 6.759], [0.373, 3.686, 11.608], [4.4, 2.756, 8.735], [9.913, 2.081, 15.372], [8.275, 7.118, 6.84], [8.821, 7.279, 9.883], [1.217, 8.686, 10.886], [4.267, 8.167, 5.396], [3.259, 9.254, 6.147], [3.869, 7.798, 8.515], [1.657, 8.867, 6.035], [5.261, 3.991, 6.15], [8.578, 0.18, 12.448], [8.145, 6.253, 10.906], [1.596, 7.255, 13.228], [4.216, 2.88, 5.525], [4.252, 8.79, 12.235], [7.385, 1.273, 12.987], [7.114, 6.489, 12.184], [3.688, 3.291, 10.064], [1.594, 2.156, 5.919], [10.28, 0.24, 6.272], [2.362, 7.375, 8.943], [4.634, 8.074, 9.881], [1.548, 10.032, 13.071], [8.092, 7.309, 8.46], [8.398, 1.502, 9.489], [3.106, 0.757, 10.588], [6.884, 1.967, 11.594], [3.715, 9.208, 7.717], [9.261, 3.192, 14.356], [8.885, 8.799, 10.511], [5.203, 6.975, 6.076], [7.231, 5.5, 13.383], [8.313, 3.641, 8.044], [6.457, 0.412, 13.952], [8.598, 9.083, 12.107], [0.012, 2.103, 8.069], [10.356, 6.857, 9.525], [4.516, 6.73, 7.515], [3.172, 1.799, 6.196], [5.078, 5.465, 5.45], [3.427, 1.845, 7.807], [0.836, 5.214, 11.726], [9.999, 3.438, 10.229], [3.462, 0.288, 5.639], [4.916, 3.97, 7.762], [7.816, 2.577, 13.886], [6.453, 10.245, 10.317], [9.313, 2.744, 8.938], [2.128, 5.857, 12.541], [0.502, 9.185, 8.377], [-0.218, 0.243, 17.528], [4.102, 3.744, 21.278], [1.625, 1.989, 23.036], [4.434, 5.494, 23.089], [9.684, 1.986, 23.09], [1.625, 5.491, 23.036], [5.468, 5.536, 19.091], [9.266, 5.412, 17.897], [2.991, 8.99, 21.562], [6.874, 8.992, 23.034], [5.579, 7.24, 22.664], [0.328, 3.736, 22.665], [4.102, 0.242, 21.279], [1.574, 7.241, 21.077], [0.327, 7.237, 22.664], [2.684, 9.044, 19.436], [7.745, 0.281, 17.305], [0.33, 0.237, 22.665], [8.242, 8.99, 21.562], [-0.012, 3.755, 17.455], [2.75, 5.46, 19.43], [9.354, 0.238, 21.278], [3.939, 2.034, 17.487], [6.824, 7.237, 21.077], [2.452, 0.128, 17.331], [1.625, 8.989, 23.036], [0.204, 8.922, 19.134], [6.876, 5.492, 23.037], [7.969, 1.959, 19.371], [5.408, 9.036, 19.181], [6.535, 3.721, 18.905], [5.235, 7.411, 17.373], [5.06, 0.261, 17.3], [1.324, 7.199, 18.963], [1.372, 3.736, 19.004], [2.99, 5.493, 21.563], [5.577, 0.24, 22.665], [4.433, 8.99, 23.089], [6.872, 1.989, 23.034], [3.858, 9.095, 17.755], [9.22, 8.888, 17.705], [9.685, 5.488, 23.087], [1.574, 3.74, 21.079], [6.404, 8.084, 15.118], [8.241, 1.987, 21.564], [8.241, 5.488, 21.562], [4.431, 1.993, 23.091], [7.951, 8.983, 19.349], [2.705, 1.99, 19.274], [2.727, 7.212, 17.555], [9.352, 3.736, 21.279], [5.432, 2.014, 19.094], [2.991, 1.992, 21.562], [6.824, 0.239, 21.078], [0.162, 2.015, 19.22], [5.576, 3.741, 22.666], [9.24, 2.027, 17.743], [6.821, 3.741, 21.08], [5.166, 3.746, 17.28], [1.574, 0.242, 21.078], [9.352, 7.239, 21.275], [6.595, 7.295, 18.977], [4.521, 5.975, 15.533], [0.191, 5.469, 19.311], [6.492, 0.286, 18.914], [2.651, 3.93, 17.418], [4.103, 7.242, 21.276], [9.684, 8.987, 23.089], [1.268, 0.238, 18.985], [7.962, 3.742, 17.466], [4.008, 5.509, 17.69], [7.972, 5.478, 19.448], [2.724, 4.813, 13.545], [5.061, 3.96, 14.214], [7.209, 9.891, 15.531], [4.602, 10.007, 10.708], [4.015, 0.14, 14.091], [1.52, 3.753, 15.361], [3.917, 8.696, 15.638], [0.628, 0.568, 10.64], [7.929, 7.097, 17.442], [-0.096, 7.103, 17.35], [8.572, 6.903, 14.893], [10.116, 3.111, 12.902], [3.496, 2.126, 15.53], [0.586, -0.056, 15.328], [9.085, 9.141, 15.671], [9.507, 4.644, 14.963]]}, "run_times": ["melt and quench of 2 cells with the learned potential PET-MAD, 64 runs (160 atoms): 2,063 to 6,401 s each on 4 vCPUs (AMD EPYC, Intel Xeon).", "r²SCAN relaxation, 127 runs (160 atoms): 87 to 799 s each on 16 vCPUs (AMD EPYC, Intel Xeon).", "HSE06 single point, 4 runs (160 atoms): 402 to 529 s each on 16 vCPUs (AMD EPYC)."]}